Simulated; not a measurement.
{"formula": "Pb2MgBr6", "space_group": "C2/m", "property": "refractive index and optical absorption", "method": {"name": "r²SCAN+rVV10 by independent particles, moved to HSE06's gap, without excitons, local fields, phonons or spin–orbit coupling", "program": "dft", "known_error": "In our tests on 54 crystals with direct gaps over 1.2 eV, it missed the refractive index measured below the gap by 3% on average, while Abbe numbers were about a quarter too high, and absorption near the edge was often only half the measured."}, "notes": ["Local fields would lower the index and the absorption most for light polarised perpendicular to its layers. In our tests on four layered semiconductors, that index less the one within the layers was 0.2 to 0.6 too high, so a large birefringence may be half the real one, and a small one many times too small or of the wrong sign. If p, d or f levels of Pb form a band edge, spin–orbit coupling mixes them, which can shrink the spread between polarisations.", "The onsets share the error of HSE06's gap. In our tests on 56 compounds of Tl, Pb or Bi, HSE06 without spin–orbit coupling missed the measured gap by 0.5 eV on average, and was usually too wide.", "If this is a halide perovskite, its gap with the coupling is far too narrow: in our tests by 0.5 eV with germanium, and in static cubic cells by 1.1 to 2.1 with tin and 1.5 with lead.", "Coordinates of k are in the reciprocal axes of the conventional cell.", "The remaining notes are on the crystal's structure and ground state.", "Without spin–orbit coupling, the gap in r²SCAN+rVV10 of a halide of Tl or Pb is typically about 10% too narrow.", "With spin–orbit coupling a gap in r²SCAN+rVV10 is usually too narrow, so it needn't be nearer the real one than the gap without."], "caution": "Some of these results are doubtful; see the notes after them.", "values": {"refractive_index_at_long_wavelengths": 2.19, "electronic_permittivity": 4.78, "refractive_index_at_589_nm": 2.28, "refractive_index_at_589_nm_by_polarisation": {"at 26° from c": 2.26, "along b": 2.27, "at 24° from a": 2.31}, "birefringence_at_long_wavelengths": 0.04, "birefringence_at_589_nm": 0.047, "abbe_number": 17, "onset_of_direct_absorption_at_1_per_μm_eV": 3.99, "onset_above_band_gap_eV": 0.19, "onset_of_direct_absorption_at_10_per_μm_eV": 4.45, "direct_absorption_at_589_nm_per_μm": 0, "efficiency_of_an_ideal_solar_cell_0.5_μm_thick_by_direct_absorption_percent": 0.0}, "structure": {"cell": {"a": 15.21, "b": 4.074, "c": 8.636, "beta": 88.85}, "sites": [["Pb", "4i", 0.3791, 0, 0.6077], ["Mg", "2a", 0, 0, 0], ["Br", "4i", -0.0352, 0, 0.3041], ["Br", "4i", 0.2506, 0, 0.3148], ["Br", "4i", 0.385, 0, 0.9538]], "relaxed_in": "r²SCAN+rVV10", "starting_structure": "a calculated one from the Alexandria database"}, "ground_state": {"method": "r²SCAN+rVV10", "program": "dft", "energy_above_hull_meV_per_atom": 27, "magnetic_order": "none"}, "notes_on_the_results": {"notes": ["Every transition is moved up by 0.47 eV, which makes the least direct gap 3.95 eV, as in HSE06. The band gap in HSE06 is 3.79 eV, and without phonons nothing is absorbed between the two.", "The transition across r²SCAN+rVV10's least direct gap, at a point near k = (0.92, 0, −0.41), is allowed: its Kane energy 2|p|²/m is 1.10 eV, as a mean over polarisations.", "Some polarisation reaches 1 per μm at 3.95 eV, and at 4.32 eV all of them do, a spread of 0.36 eV. The first polarisation lies at 19° from a and the last along b, 90° apart.", "Up to 11 eV, the mean ε₂, smoothed by 0.1 eV, has a peak of 9.9 at 5.6 eV.", "Spin–orbit coupling, which is left out, narrows the least direct gap by 0.57 eV, and may move the onsets by as much.", "The remaining notes are on the crystal's structure and ground state.", "The crystal's relaxation moved far from the starting structure."]}, "run_times": {"this_property": ["HSE06 single point with band energies (9 atoms, 30 k-points, bands at 6 k-points): 13 s on 16 vCPUs (Intel Xeon).", "r²SCAN+rVV10 single point with independent-particle optics (9 atoms, 80 k-points, 88 bands, k·p interpolation between the k-points): 47 s on 4 vCPUs (Intel Xeon).", "r²SCAN+rVV10 single point with independent-particle optics (9 atoms, 80 k-points, 1 k-point for the optics, 21 empty bands): 35 s on 4 vCPUs (Intel Xeon).", "Together these used 8.9 vCPU-minutes."]}}